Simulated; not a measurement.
{"formula": "C2H8ClN5O", "space_group": "P-1", "property": "orbital make-up of the electronic states", "method": {"name": "r²SCAN+rVV10, with Löwdin's projections of the states", "program": "our DFT code", "known_error": "In our tests on 61 crystals, our DFT code and VASP agreed within 0.05 eV on a centre and 1 point on a share nine times in ten, but another choice of orbitals often changes a share by 10 to 60% of itself, and typically moves a centre by 0.1 eV, or by 0.3 for an early metal's d and 0.7 for a metal's p."}, "notes": ["Our DFT code projects the states on free atoms' orbitals, made orthogonal by Löwdin's method, and our own script averages over energy, so counts and shares are approximate.", "A shell's centre is the mean energy of the middle 80% of its filled states, over all its element's atoms, and its marks are the means around their 10% and 90% points. Its count includes its share of the bonds, so a formally empty shell has one too.", "Energies are from the valence-band top, and states are counted down to −12 eV. A shell may have gaps between its marks, so its centre is a mean and needn't be a level. Weight in a distant band can pull a mark far out, and the centre too.", "The shares of the highest filled and the lowest empty state are means over any states that are degenerate with them. Those within 0.3 eV can differ, since a flatter band nearby can outweigh that state.", "The rest of the states lies in shells that aren't named, such as most elements' outer s, or in no orbital, as between the atoms.", "The remaining notes are on the crystal's structure and ground state.", "In a crystal of molecules, the gap in r²SCAN+rVV10 was typically 35 to 45% narrower than by G₀W₀ in our tests."], "caution": "Some of these results are doubtful; see the notes after them.", "structure": {"cell": {"a": 6.109, "b": 6.054, "c": 8.733, "alpha": 82.52, "beta": 78.98, "gamma": 82.27}, "sites": [["C", "2i", 0.1267, 0.2143, 0.2111], ["C", "2i", 0.4224, 0.2471, 0.0249], ["H", "2i", 0.0257, 0.1964, 0.3272], ["H", "2i", 0.0432, 0.269, 0.6407], ["H", "2i", 0.2205, 0.2691, 0.8451], ["H", "2i", 0.247, 0.4034, 0.5989], ["H", "2i", 0.2433, 0.7545, 0.982], ["H", "2i", 0.332, 0.7264, 0.167], ["H", "2i", 0.4575, 0.3286, 0.3579], ["H", "2i", 0.5177, 0.0529, 0.3451], ["O", "2i", 0.1937, 0.2712, 0.6641], ["N", "2i", 0.0519, 0.2356, 0.0799], ["N", "2i", 0.2374, 0.2561, 0.9637], ["N", "2i", 0.3554, 0.2201, 0.1831], ["N", "2i", 0.3685, 0.74, 0.047], ["N", "2i", 0.5092, 0.208, 0.2834], ["Cl", "2i", 0.2751, 0.7056, 0.419]], "relaxed_in": "r²SCAN+rVV10", "starting_structure": "a measured one from the Crystallography Open Database"}, "values": {"filled_shells": {"C 2p": {"electrons_per_atom": 2.2, "centre_eV": -6.36, "lower_mark_eV": -11.0, "upper_mark_eV": -1.8}, "H 1s": {"electrons_per_atom": 0.5, "centre_eV": -7.48, "lower_mark_eV": -10.5, "upper_mark_eV": -4.4}, "O 2p": {"electrons_per_atom": 5.0, "centre_eV": -4.11, "lower_mark_eV": -7.4, "upper_mark_eV": -1.6}, "N 2p": {"electrons_per_atom": 3.7, "centre_eV": -5.48, "lower_mark_eV": -10.5, "upper_mark_eV": -0.9}, "Cl 3p": {"electrons_per_atom": 5.7, "centre_eV": -1.12, "lower_mark_eV": -1.9, "upper_mark_eV": -0.8}}, "shares_within_0.3_eV_of_the_valence_band_top_percent": {"N 2p": 82, "C 2p": 12, "Cl 3p": 4, "H 1s": 1, "the rest": 1}, "shares_within_0.3_eV_of_the_conduction_band_bottom_percent": {"N 2p": 45, "C 2p": 44, "H 1s": 3, "Cl 3p": 1, "the rest": 7}, "shares_of_the_highest_filled_state_percent": {"N 2p": 82, "C 2p": 11, "Cl 3p": 5, "H 1s": 1, "the rest": 1}, "shares_of_the_lowest_empty_state_percent": {"C 2p": 44, "N 2p": 42, "H 1s": 6, "the rest": 8}}, "ground_state": {"method": "r²SCAN+rVV10", "program": "our DFT code", "energy_above_hull_meV_per_atom": 189, "magnetic_order": "none"}, "notes_on_the_results": {"notes": ["What a shell has below the lowest energy that is counted, as in the 2s bands of N, O and F, is left out, so its count can be short. That limit may run through a band here, so the marks and centres of C 2p, H 1s and N 2p may depend on it.", "The remaining notes are on the crystal's structure and ground state.", "Its volume ends 5% smaller than in the measured structure from which it began. The calculation leaves out thermal and zero-point expansion."]}, "run_times": {"this_property": ["Our DFT code, r²SCAN+rVV10 single point with density of states (34 atoms, 75 k-points, 700-point k-mesh for the density of states): 46 s on 16 vCPUs (AMD EPYC)."]}}